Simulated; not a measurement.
{"formula": "NaNbO3", "space_group": "Pbcm", "property": "the gap in a hybrid made for molecules, with unscreened exchange at long range", "method": {"name": "a long-range corrected hybrid, starting from the crystal as relaxed in r²SCAN", "program": "dft", "settings": {"hybrid": "LC-wPBE"}, "run_in": "LC-ωPBE", "as_run": ["The DFT code calculated the crystal as relaxed in r²SCAN, with no atom moved, in LC-ωPBE, which has no exact exchange at short range and 100% at long range, on PBE."], "in_general": "CAM-B3LYP (Yanai et al., 2004) and LC-ωPBE (Vydrov and Scuseria, 2006) lack a crystal's screening. Spin–orbit coupling and zero-point motion are left out. Allowing for those, in our tests CAM-B3LYP's gaps were 1 to 3 eV too wide in semiconductors and main-group oxides, and LC-ωPBE's 4 to 5, reaching 5 and 7 with partly filled d shells. CAM-B3LYP was within about 1 eV in alkali halides and alkaline-earth fluorides. The DFT code gives the levels and the moments. Our own scripts find the band edges, taking levels between the k-mesh's points from a like hybrid of shorter range."}, "notes": ["The DFT code calculated the crystal as relaxed in r²SCAN, with no atom moved, in LC-ωPBE, which has no exact exchange at short range and 100% at long range, on PBE."], "values": {"band_gap_by_LC-ωPBE_in_eV": 9.25}, "structure": {"cell": {"a": 5.503, "b": 5.579, "c": 15.452}, "sites": [["Na", "4c", 0.2582, 0.25, 0], ["Na", "4d", 0.2598, 0.2034, 0.25], ["Nb", "8e", 0.2438, 0.724, 0.1252], ["O", "4c", 0.6827, 0.25, 0], ["O", "4d", 0.1812, 0.7752, 0.25], ["O", "8e", 0.0411, 0.0449, 0.1079], ["O", "8e", 0.4579, 0.0337, 0.6428]], "relaxed_in": "r²SCAN", "starting_structure": "a measured one from the Crystallography Open Database"}, "notes_on_the_results": {"notes": ["Band gap (LC-ωPBE): 9.25 eV, direct, at Γ. r²SCAN's own gap is 2.91 eV, and direct."]}, "run_times": {"this_calculation": ["LC-ωPBE single point (40 atoms, 18 k-points): 2.7 min on 16 vCPUs (AMD EPYC).", "The DFT code, double-range-separated hybrid single point with band energies (40 atoms, 18 k-points, bands at 9 k-points): 14 min on 16 vCPUs (Intel Xeon).", "Together these used 4.4 vCPU-hours."]}}